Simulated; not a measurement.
{"formula": "RaYCuFeO5", "space_group": "P4mm", "property": "altermagnetism and spin splitting", "method": {"name": "r²SCAN+U (U = 3 eV on Cu and 2.5 eV on Fe)", "program": "dft", "known_error": "Its classing of a given order agreed with a second analysis for all 137 antiferromagnets in our tests, so it is as sure as the calculated order and structure."}, "notes": ["In the calculated order, spins are opposed in all of the Cu–Fe pairs at 3.51 Å and in all of the Cu–Cu pairs at 3.88 Å. The real crystal's pattern can be another.", "The values leave out spin–orbit coupling.", "The remaining notes are on the crystal's structure and ground state.", "One compound that might be among its lowest competing phases, Ra₁₄Y₇Cu₂₀O₄₂ (structure by analogy, space group P1, with 83 atoms in its primitive cell), went uncalculated, so the energy above the hull may be too low.", "Nearly all the compounds of Ra from which the hull is built are copies of like elements' compounds, so a missing competing phase is likelier than usual.", "In our tests on ten oxides and oxychlorides of divalent Cu, the gap in r²SCAN with a U missed measured ones by 0.4 eV on average, and was from 1.0 too narrow to 0.4 too wide.", "r²SCAN+U can choose the wrong magnetic order, or give one to a crystal that really has none.", "Where Cu is beyond divalent, the gap and the moments can be false: r²SCAN with a U gave both to LaCuO₃, whose films are paramagnetic metals (Wang et al., arXiv:2504.07369, 2025)."], "values": {"is_altermagnet": false, "largest_spin_moment_within_a_sphere_μB": 3.71}, "structure": {"cell": {"a": 3.884, "c": 7.931}, "sites": [["Ra", "1a", 0, 0, 0], ["Y", "1a", 0, 0, 0.4708], ["Cu", "1b", 0.5, 0.5, 0.266], ["Fe", "1b", 0.5, 0.5, 0.7089], ["O", "1b", 0.5, 0.5, 0.942], ["O", "2c", 0.5, 0, 0.2885], ["O", "2c", 0.5, 0, 0.6433]], "relaxed_in": "r²SCAN+U (U = 3 eV on Cu and 2.5 eV on Fe)", "starting_structure": "a guess, made by putting other elements into another crystal's structure, with its cell estimated from like compounds, by learned potentials and a fit to DFT's volumes"}, "ground_state": {"method": "r²SCAN+U", "program": "dft", "energy_above_hull_meV_per_atom": 0, "magnetic_order": "antiferromagnetic"}, "notes_on_the_results": {"notes": ["It isn't an altermagnet, since a translation takes one spin's atoms to the other's, which makes the two spins' bands the same at every k-point. None of the orders that were searched is one."]}}